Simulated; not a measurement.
{"material": "GaN with Sb on 16.7% of the cation sites, stress-free", "series": ["GaN with 8 X on cation sites, in a cell of 48 formula units, stress-free: the element X changes", "GaN with n Sb on cation sites, in a cell of 48 formula units, stress-free: the number n changes"], "method": "Plane-wave PAW DFT in our DFT code, with static nuclei, in a neutral periodic cell of 48 formula units, Ga40Sb8N48. Structures were searched with the learned potential PET-MAD, which also proposed the steps, and relaxed on r²SCAN+rVV10's forces at the k-point (¼, ¼, ¼). Values in r²SCAN, PBEsol and LDA are each relaxed again in that functional, on its own lattice, and HSE06's are single points on the r²SCAN+rVV10 structures. Energies, gaps and charges are taken on four k-points that include Γ, after a search for lower electronic states, which also tries spin in the main method, and in the others if the gap is narrow. A gap is between the last filled and the first empty level there, a defect's included. The smooth cutoff is centred at 570 eV, or 510 eV in HSE06. The cell's size and c/a are free, and it keeps its hexagonal shape. The cations are in one fixed quasi-random arrangement. Coordinations are Hoppe's effective ones, with their weighted bond lengths. The dopants' and vacancies' sites aren't searched again in the reversed state, so it can differ in energy. Uniform reversal is a climbing elastic band on which the columns of atoms along c are held in step. The atoms are otherwise free. A barrier is its top over the starting state. That top wasn't tested for a second unstable direction, so a lower way may lie beside it. The polarisation is half the charge that a reversal moves along c, by Berry phases. Those phases, and the images' and the reversed state's energies, are at (¼, ¼, ¼). The steepest slope is the field along c at which the band's own path would run downhill throughout. Nothing is relaxed in a field, so it only estimates the intrinsic coercive field. Real films switch by nuclei and moving walls, at lower fields. The free path holds no atoms, and its barrier depends on the cell's size. It was searched with PET-MAD, on which its way between the saddles rests. The other methods have only the saddle that is highest in the main one.", "known_errors": ["The checks against measurements give mean differences, for r²SCAN+rVV10 unless another method is named. Our marks were set beforehand. A value's is in brackets, and changes between compositions or stresses have to be within 50% of their size, with 80% going the right way.", "The polarisation, against the remanent one of AlScN, AlBN, AlYN, AlGdN, GaScN and ZnMgO films: 7% off on 15 values (mark 10%); the changes are 37% off; 6 of 6 go the right way. This met our marks.", "The steepest slope of a uniform reversal's energy against its polarisation, in stress-free cells, against alloy films' coercive fields: 4.0 times as large on 9 values (mark 50%). This missed our marks. In clamped AlScN it's 6 times. Films switch by nuclei and moving walls.", "That slope's relative changes, against those of coercive fields: the changes are 39% off; 12 of 14 go the right way. This met our marks.", "Barriers have no measured values. Other dopants weren't checked, nor the effects of vacancies.", "VASP's r²SCAN+rVV10 differs by 1% on 6 barriers (of 228 meV per formula unit on average).", "In undoped crystals, on 24 barriers (of 409 meV per formula unit on average), the differences from the RPA are 3% for r²SCAN+rVV10, 4% for r²SCAN, 8% for PBEsol, 4% for LDA and 2% for HSE06.", "The free path is searched twice, the second time harder, and the lower sound one is kept. ", "Our DFT code warns that the Berry phases' mesh is coarse, but 2×2×4 k-points changed 7 polarisations by 0.2% at most.", "Another quasi-random arrangement of the dopants changed 12 uniform barriers by 4% on average, and 19 meV per formula unit at most."], "doubts": ["Some of these results are doubtful; see the notes after them."], "starting_state": {"r²SCAN+rVV10": {"a_A": 3.257, "c_A": 5.258, "c_over_a": 1.615, "mean_u": 0.3717, "least_and_most_buckling_of_a_column_A": [0.52, 0.94], "volume_per_cation_site_A3": 24.15, "by_element": {"Ga": {"coordination": 4.0, "bond_A": 1.96, "bader_charge_e": 1.65}, "Sb": {"coordination": 3.5, "bond_A": 2.157, "bader_charge_e": 1.5}, "N": {"coordination": 3.8, "bond_A": 1.974, "bader_charge_e": -1.63}}}, "gap_eV": {"r²SCAN+rVV10": 0.48, "HSE06": 0.9}}, "uniform_reversal": {"by the layered hexagonal structure": {"motion": "Each buckled layer flattens, and buckles the other way.", "barrier_meV_per_formula_unit": null, "no_polarisation": {"r²SCAN+rVV10": "The gap falls under 0.15 eV on this route.", "r²SCAN": "The gap falls under 0.15 eV on this route.", "PBEsol": "The gap falls under 0.15 eV on this route.", "LDA": "The gap falls under 0.15 eV on this route."}, "reversed_state's_energy_meV_per_formula_unit": {"r²SCAN+rVV10": 10.2, "r²SCAN": 9.8, "PBEsol": 9.8, "LDA": 10.7}, "r²SCAN+rVV10": {"images": {"energy_meV_per_formula_unit": [0.0, 14.3, 30.5, 56.8, 119.8, 252.9, 383.0, 441.3, 350.5, 125.7, 52.7, 52.3, 40.5, 41.2, 10.2], "largest_force_left_eV_per_A": 1.86}}, "top": {"r²SCAN+rVV10": {"a_A": 3.363, "c_A": 5.078, "c_over_a": 1.51, "mean_u": 0.4878, "least_and_most_buckling_of_a_column_A": [-0.03, 0.22], "volume_per_cation_site_A3": 24.87, "by_element": {"Ga": {"coordination": 3.4, "bond_A": 1.931, "bader_charge_e": 1.64}, "Sb": {"coordination": 3.6, "bond_A": 2.154, "bader_charge_e": 1.61}, "N": {"coordination": 3.3, "bond_A": 1.948, "bader_charge_e": -1.64}}}, "gap_eV": {"r²SCAN+rVV10": 0.08, "HSE06": 0.15}}}}, "lowest_free_path_found": {"search": "PET-MAD relaxed 10 paths, towards 1 reversed state. The one that was kept, by its r²SCAN+rVV10 top, began as the route by the layered hexagonal structure, taken by single columns. It has 17 high summits in PET-MAD, of which r²SCAN+rVV10 refined 3.", "barrier_meV_per_formula_unit": {"r²SCAN+rVV10": 61.2, "r²SCAN": 55.0, "PBEsol": 60.3, "LDA": 65.2, "HSE06": 51.5}, "PET-MAD": {"deepest_well_on_the_way_under_both_polar_states_meV_per_formula_unit": 44}, "r²SCAN+rVV10": {"barrier_eV_per_cell": 2.94, "columns_at_the_top": {"under a fifth of the way": 17, "on their way": 1, "over four fifths of the way": 6}}, "top": {"r²SCAN+rVV10": {"a_A": 3.266, "c_A": 5.349, "c_over_a": 1.638, "mean_u": 0.4376, "least_and_most_buckling_of_a_column_A": [-0.73, 1.0], "volume_per_cation_site_A3": 24.71, "by_element": {"Ga": {"coordination": 3.9, "bond_A": 1.955, "bader_charge_e": 1.65}, "Sb": {"coordination": 3.4, "bond_A": 2.132, "bader_charge_e": 1.52}, "N": {"coordination": 3.7, "bond_A": 1.97, "bader_charge_e": -1.63}}}, "gap_eV": {"r²SCAN+rVV10": 0.39, "HSE06": 0.78}}}, "changes": {"from": "GaN, stress-free", "the barrier on the lowest free path found, in meV per formula unit": {"r²SCAN+rVV10": -65.0, "r²SCAN": -65.0, "PBEsol": -58.2, "LDA": -61.4, "HSE06": -64.9, "methods_agree_on_the_sign": "yes"}}, "notes_on_the_results": {"doubts": ["A force of 0.69 eV/Å is left in the top of the route by the layered hexagonal structure, so its energy isn't given.", "In r²SCAN, the top of the route by the layered hexagonal structure didn't settle, so it has no value there.", "In r²SCAN the band by the layered hexagonal structure settled on another way than in r²SCAN+rVV10, so its top isn't counted as this route's barrier.", "In LDA the band by the layered hexagonal structure settled on another way than in r²SCAN+rVV10, so its top isn't counted as this route's barrier.", "In the top of the route by the layered hexagonal structure our DFT code warned of gap_may_close.", "In r²SCAN+rVV10 the top of the route by the layered hexagonal structure has almost no gap, for which these k-points are few.", "The free path's top lies at 1.69 eV a cell in PET-MAD and 2.91 in r²SCAN+rVV10, where an atom has moved 0.34 Å from the path. So the search is a poor guide here, and it wasn't tested that this saddle still joins the two states."]}, "run_times": ["one route's r²SCAN+rVV10 relaxations and elastic bands in our DFT code, with starts and steps from PET-MAD (96 atoms): 14,624 s on 8 vCPUs (Intel Xeon).", "a search for paths with PET-MAD, and its r²SCAN+rVV10 saddles in our DFT code, 2 runs (96 atoms): 2,220 to 5,651 s each on 16 vCPUs (Intel Xeon).", "r²SCAN+rVV10 single points in our DFT code, with a search for lower electronic states and Bader charges (96 atoms): 1,182 s on 8 vCPUs (AMD EPYC).", "the phases, bands and saddle relaxed again in r²SCAN, in our DFT code, with steps from PET-MAD (96 atoms): 21,886 s on 8 vCPUs (AMD EPYC 9755).", "r²SCAN single points in our DFT code, with a search for lower electronic states (96 atoms): 880 s on 8 vCPUs (AMD EPYC 9755).", "the phases, bands and saddle relaxed again in PBEsol, in our DFT code, with steps from PET-MAD (96 atoms): 9,954 s on 8 vCPUs (AMD EPYC 9755).", "PBEsol single points in our DFT code, with a search for lower electronic states (96 atoms): 683 s on 8 vCPUs (AMD EPYC 9755).", "the phases, bands and saddle relaxed again in LDA, in our DFT code, with steps from PET-MAD (96 atoms): 13,376 s on 8 vCPUs (AMD EPYC).", "LDA single points in our DFT code, with a search for lower electronic states (96 atoms): 784 s on 8 vCPUs (AMD EPYC).", "HSE06 single points in our DFT code, with a search for lower electronic states (96 atoms): 6,009 s on 16 vCPUs (AMD EPYC).", "r²SCAN+rVV10 single points in our DFT code, with a search for lower electronic states and Berry phases (96 atoms): 3,190 s on 8 vCPUs (AMD EPYC).", "r²SCAN single points in our DFT code, with a search for lower electronic states and Berry phases (96 atoms): 5,255 s on 8 vCPUs (AMD EPYC 9755).", "PBEsol single points in our DFT code, with a search for lower electronic states and Berry phases (96 atoms): 2,137 s on 8 vCPUs (AMD EPYC 9755).", "LDA single points in our DFT code, with a search for lower electronic states and Berry phases (96 atoms): 1,719 s on 8 vCPUs (AMD EPYC)."]}